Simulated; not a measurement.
{"formula": "PbGa2PaBr8", "space_group": "P2/m", "property": "effective masses", "method": {"name": "r²SCAN+rVV10 without spin–orbit coupling or phonons, as the bare bands' conductivity masses, averaged over each edge's carriers at 300 K", "program": "The DFT code and BoltzTraP2 26.3.1"}, "notes": ["A carrier's mass is the harmonic mean over directions.", "The distance to the next band is the least at one k-point, among the states within 0.1 eV of the edge.", "A density-of-states mass is that of one band with both spins which would hold as many carriers.", "The moments are held in their order, which a real crystal may have lost at 300 K. Another order, even of nearly the same energy, can halve or double a heavy mass.", "Values are capped at 50 mₑ. A heavier mass is only rough, and the interpolation's noise can make it far too light.", "In reality an actinide's 5f bands are much changed by spin–orbit coupling and by correlation, which are left out, so the figures for any edge that is made of them are only a rough guide.", "Coordinates of k are in the reciprocal axes of the conventional cell.", "The remaining notes are on the crystal's structure and ground state.", "Few compounds of Pa have been made, so a missing competing phase is likelier than usual.", "A partly filled 5f shell has several states in r²SCAN, and a calculation can end in one that is up to 0.1 eV per atom above the lowest, with another gap and another ranking of the magnetic orders.", "r²SCAN puts the filled 5f levels of protactinium too high and the empty ones too low, so the real gap may be much wider than r²SCAN's, as it was by 1.5 to 2 eV in our tests of three dioxides.", "With spin–orbit coupling a gap in r²SCAN+rVV10 is usually too narrow, so it needn't be nearer the real one than the gap without.", "r²SCAN+rVV10 can choose the wrong magnetic order, or give one to a crystal that really has none."], "caution": "Some of these results are doubtful; see the notes after them.", "values": {"electron_mass_mₑ": 9.2, "electron_masses_by_direction_mₑ": {"at 4° from [10−1]": 4.3, "along b": 18, "at 6° from [101]": 25}, "electron_density_of_states_mass_mₑ": 5.5, "effective_density_of_conduction_states_at_300_K_per_cm3": 3.3e+20, "conduction_bottom_at": "zone-boundary point k = (0.5, 0, −0.5)", "distance_to_the_next_conduction_band_of_its_spin_eV": 0.0, "distance_to_the_conduction_bottom_of_the_other_spin_eV": 0.36, "hole_mass_mₑ": "over 50", "hole_masses_by_direction_mₑ": {"along a": "over 50", "along b": "over 50", "normal to the ab plane": "over 50"}, "hole_density_of_states_mass_mₑ": 18, "effective_density_of_valence_states_at_300_K_per_cm3": 1.9e+21, "valence_top_at": "zone-boundary point k = (0, 0.5, 0.5)", "distance_to_the_next_valence_band_of_its_spin_eV": 0.8, "distance_to_the_valence_top_of_the_other_spin_eV": 0.78}, "structure": {"cell": {"a": 6.832, "b": 8.779, "c": 7.102, "beta": 92}, "sites": [["Pb", "1a", 0, 0, 0], ["Ga", "2l", 0.5, 0.236, 0.5], ["Pa", "1b", 0, 0.5, 0], ["Br", "2m", 0.2504, 0, 0.3521], ["Br", "2n", 0.2165, 0.5, 0.3339], ["Br", "4o", 0.2443, 0.2662, 0.8624]], "relaxed_in": "r²SCAN+rVV10", "starting_structure": "a calculated one from the Alexandria database"}, "ground_state": {"method": "r²SCAN+rVV10", "program": "dft", "energy_above_hull_meV_per_atom": 85, "magnetic_order": "ferromagnetic", "kind_of_order_is_decided_in_this_method": false}, "notes_on_the_results": {"notes": ["Holes, whose edge lies at the zone-boundary point k = (0, 0.5, 0.5): 760 mₑ along a, 2900 along b and 5000 normal to the ab plane, with a harmonic mean of 1600. Their density-of-states mass, that of one band with both spins which would hold as many carriers as all their valleys do, is 17.8 mₑ. At the edge's own wavevector, the next band of its spin lies 0.94 eV lower. Among the states within 0.1 eV of the edge, that vertical distance falls to about 0.80 eV. The other spin's edge lies about 0.78 eV lower.", "HSE06 puts the valence top at zone-boundary point k = (0.5, 0.5, 0), so the holes' masses may differ from these.", "The gap of these bands, 1.15 eV, is well under HSE06's, 2.92, so their edges may be other states than the real ones, or have other shapes.", "The remaining notes are on the crystal's structure and ground state.", "The ground state's moments on protactinium are the spins alone, without the orbital moments that spin–orbit coupling brings. The real moments on protactinium, and their order, may be quite different, or they may vanish.", "The magnetic order is undecided, since the lowest states are too close to rank with confidence.", "The gap depends on the order: in r²SCAN+rVV10 and on the same k-points, another state, with opposed spins and no net moment, has a gap that is 0.07 eV wider."], "on_the_method": {"known_error": "We have no test on magnets or on bands as narrow as its electrons' and holes', whose masses depend strongly on the functional, and whose real carriers often hop as small polarons."}}, "run_times": {"this_property": ["r²SCAN+rVV10 single point with band energies, 5 runs (12 atoms, 108 k-points, spin-polarised): from 26 s (bands at 16 k-points) to 98 s (bands at 267 k-points) on 16 vCPUs (Intel Xeon), summing to 5.4 min.", "BoltzTraP2, band interpolation and Boltzmann transport (12 atoms, 7 bands, 283 irreducible k-points): 4 s on 4 vCPUs (Intel Xeon).", "Together these used 87 vCPU-minutes."]}}